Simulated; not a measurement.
{"formula": "AlP", "crystal": "AlP", "space_group": "F-43m", "property": "how much a point defect lowers the lattice thermal conductivity", "of": {"defect": "C on P's site", "site": "4c (0.25, 0.25, 0.25)", "charge": -1, "unpaired_electrons": 0, "guest's_distance_from_that_site_in_r²SCAN_Å": 0.0, "masses_amu": {"C": 12.0, "P": 31.0}, "1e20_per_cm3_as_percent_of_the_atoms": 0.2}, "series": ["Defects on P's site in AlP, at a charge of −1, as scatterers of heat", "C on P's site in AlP, at each charge, as a scatterer of heat", "C on P's site in different crystals, at a charge of −1, as a scatterer of heat"], "method": {"programs": "VASP 6.6.1 for the forces, phono3py 4.13 for three-phonon scattering and the Boltzmann equation, FourPhonon 1.3 for four-phonon scattering, and our own scripts for the sum over the three lowest branches, isotope scattering (by Tamura's formula), relaxations, force constants and T-matrix", "steps": ["The defect's spin and starting structure were taken from a separate search of ours in VASP, among several structures. By that search's energies in r²SCAN, set against HSE06's band edges, this is its stable charge for Fermi levels from 0.14 to 2.28 eV above the valence-band top, in a gap of 2.28 eV.", "It was relaxed in r²SCAN in supercells of 64 and 216 sites, and from r²SCAN's structure in HSE06 and in PBEsol in 64, each at that method's own lattice constants, in a uniform background charge. Since one k-point can distort a defect in the small supercell, r²SCAN relaxed it there with 4 symmetric ones, and the force that one alone then leaves was taken out of the other two methods' relaxations. Its distances and stretching constants are given for the large supercell in r²SCAN, and for the small one in the other two.", "In each of those, force constants were calculated for the guest and its first neighbours, and for any far-moved or spin-bearing atoms and their neighbours, by moves of ±0.02 Å, with symmetry used for equivalent atoms. HSE06 and PBEsol take the change from the small supercell to the large one from r²SCAN. Further out, to about 11 Å, the change in the force constants comes from the defect's strain and the pure crystal's third-order constants.", "Each phonon's rate of scattering is the T-matrix's, which holds to all orders for one defect in an endless crystal (after Mingo and others, 2010). It's averaged over the defect's orientations, multiplied by the concentration, and added to the phonon's other rates. A rate that is given for a frequency is a weighted mean over the phonons within about 12% of it, each scaled to it as the fourth power (or within about 20% and as the square, for the pure crystal's). So near a sharp resonance it can be far from the rate at that very frequency. Mass and bonds interfere, so their separate parts don't add up to the whole. A resonance here is a frequency at which one scattering channel's phase shift rises through an odd multiple of π/2, where that channel scatters as strongly as it can. It may be sharp or very broad, and is counted only if the shift goes on by at least 0.1π before it falls back. The shifts are found with the crystal's spectrum smoothed over about 0.2% of its highest frequency, so a resonance that needs a sharper feature of that spectrum, such as a flat band's edge, isn't counted. In 200 tests on coarser grids of frequencies and wavevectors, 96% gave the same result within 3%. In the others the lowest resonance moved by up to 60%, or was found on only one grid.", "The pure crystal was relaxed in each method, at 0 K and with no thermal expansion. HSE06's was relaxed in r²SCAN with the hybrid's change in the forces and stress added, as found in a supercell of 64 atoms.", "Its harmonic force constants come from moving each atom by ±0.02 Å, in r²SCAN in a supercell of 216 atoms. HSE06's and PBEsol's are those, plus the method's own difference from r²SCAN in 64 atoms. Each supercell has one k-point, away from Γ, and a cutoff of 420 eV. The dipoles' long-range part has VASP's Born charges in PBEsol, and the electronic permittivity in r²SCAN from our DFT code. It's multiplied by 1.00 in HSE06 and 0.90 in PBEsol, as fitted to their distant force constants.", "Its third- and fourth-order constants were fitted to the forces in small, randomly shaken supercells, in r²SCAN and in PBEsol. HSE06 has no fit of its own. It takes r²SCAN's, with the third order multiplied by 1.00, the ratio of the two methods' cubic forces in one shaken supercell.", "The conductivity is the lattice's alone, with three-phonon, four-phonon and natural isotope scattering, and is a mean over directions unless one is named. Relaxation times were summed over a mesh of 29,791 wavevectors, except in the three lowest branches, which our own script summed over 6,000 distinct ones that crowd towards Γ. There the three- and four-phonon rates are interpolated, with the three-phonon ones near Γ calculated on meshes two and four times as fine. For longer waves than were calculated, both are taken to fall as the square of the frequency. What the full solution of the Boltzmann equation adds to the relaxation times' result was taken from a mesh of 9,261 wavevectors, and the tunnelling between branches was added."], "known_error": "This method missed our pass mark against measurements at 300 K. For 11 impurities that give few free carriers, r²SCAN's added thermal resistivity is typically off by a factor of 1.6, either way, where the mark was 1.5. The worst three are off by 2.5 to 3, and the conductivity itself typically by 22%. Of 21 pairs of their samples that differ clearly, 15 are in the right order. A twelfth impurity gave no result. It's much worse for dopants that give free carriers. For five in Si, 3C-SiC and GaN, the measured added resistivity is typically four times r²SCAN's, and can be far more, probably because the carriers' own scattering is left out. So these values aren't those of a crystal with that many free carriers. The change in the force constants is cut off beyond the nearest atoms, in every method alike. Against r²SCAN's own forces for a frozen sound wave, on ten dopants, that put the bonds' part of the scattering off by about 10% in the middle of the acoustic band, and by a typical factor of 1.5 (2.7 at worst) at the lowest frequencies tested, either way. Against published calculations of 12 defects, r²SCAN's added resistivity is within 40% for nine. For three shallow dopants it's about two to four times smaller than theirs, which we haven't explained."}, "results": {"r²SCAN": {"mean_conductivity_at_300_K_without_free_carriers_W_per_m_K": {"pure": 107, "1e17 per cm³": 107, "1e18 per cm³": 107, "1e19 per cm³": 100, "1e20 per cm³": 73.3, "1e21 per cm³": 36.3}, "defects_per_cm3_that_lower_it_by": {"a tenth": 1.7e+19, "half": 3.2e+20}, "with_1e20_defects_per_cm3": {"fall_at_300_K_percent": 32, "added_thermal_resistivity_at_300_K_m_K_per_kW": 4.3, "conductivity_at_300_K_with_part_of_the_scattering_W_per_m_K": {"the change of mass alone": 92.1, "the change of the bonds alone": 78.3}, "other_conductivities_W_per_m_K": {"at 200 K": {"pure": 195, "with_defects": 116}, "at 400 K": {"pure": 73.8, "with_defects": 54.6}, "at 600 K": {"pure": 44.3, "with_defects": 36.1}, "with boundaries that limit free paths to 20 nm, at 300 K": {"pure": 14.5, "with_defects": 11.5}, "with boundaries that limit free paths to 100 nm, at 300 K": {"pure": 37.5, "with_defects": 25.2}, "with boundaries that limit free paths to 1000 nm, at 300 K": {"pure": 76.3, "with_defects": 48.5}}, "below_which_half_of_the_heat_is_carried_by_relaxation_times_at_300_K": {"frequency_THz": {"pure": 3.4}, "free_path_nm": {"pure": 190}}, "mean_scattering_rates_of_phonons_at_300_K_per_ns": {"1 THz": {"by_the_defects": 0.035, "by_their_mass_alone": 0.016, "by_their_bonds_alone": 0.018, "in_the_pure_crystal": 2.7}, "1.5 THz": {"by_the_defects": 0.21, "by_their_mass_alone": 0.083, "by_their_bonds_alone": 0.12, "in_the_pure_crystal": 5.5}, "2 THz": {"by_the_defects": 0.86, "by_their_mass_alone": 0.28, "by_their_bonds_alone": 0.53, "in_the_pure_crystal": 6.9}, "3 THz": {"by_the_defects": 6.9, "by_their_mass_alone": 1.8, "by_their_bonds_alone": 5.0, "in_the_pure_crystal": 25}, "4 THz": {"by_the_defects": 35, "by_their_mass_alone": 8.2, "by_their_bonds_alone": 28, "in_the_pure_crystal": 40}, "6 THz": {"by_the_defects": 130, "by_their_mass_alone": 24, "by_their_bonds_alone": 110, "in_the_pure_crystal": 56}}}, "lowest_resonance": {"frequency_THz": 6.6}, "the_guest's_neighbours": [{"to": "4 Al", "distance_Å": 2.0, "stretching_constant_eV_per_Å2": 7.5}], "P's_neighbours_in_the_pure_crystal": [{"to": "4 Al", "distance_Å": 2.37, "stretching_constant_eV_per_Å2": 6.3}], "principal_stiffnesses_against_moving_that_atom_alone_eV_per_Å2": {"C": [16.0, 16.0, 16.0], "P in the pure crystal": [12.5, 12.5, 12.5]}}, "HSE06": {"mean_conductivity_at_300_K_without_free_carriers_W_per_m_K": {"pure": 107, "1e17 per cm³": 107, "1e18 per cm³": 106, "1e19 per cm³": 100, "1e20 per cm³": 73.4, "1e21 per cm³": 36.3}, "defects_per_cm3_that_lower_it_by": {"a tenth": 1.7e+19, "half": 3.2e+20}, "with_1e20_defects_per_cm3": {"fall_at_300_K_percent": 31, "added_thermal_resistivity_at_300_K_m_K_per_kW": 4.3, "conductivity_at_300_K_with_part_of_the_scattering_W_per_m_K": {"the change of mass alone": 92.2, "the change of the bonds alone": 78.4}, "other_conductivities_W_per_m_K": {"at 200 K": {"pure": 194, "with_defects": 116}, "at 400 K": {"pure": 73.2, "with_defects": 54.5}, "at 600 K": {"pure": 44.3, "with_defects": 36.2}, "with boundaries that limit free paths to 20 nm, at 300 K": {"pure": 14.3, "with_defects": 11.3}, "with boundaries that limit free paths to 100 nm, at 300 K": {"pure": 36.7, "with_defects": 24.6}, "with boundaries that limit free paths to 1000 nm, at 300 K": {"pure": 75.0, "with_defects": 47.9}}, "below_which_half_of_the_heat_is_carried_by_relaxation_times_at_300_K": {"frequency_THz": {"pure": 3.2}, "free_path_nm": {"pure": 220}}, "mean_scattering_rates_of_phonons_at_300_K_per_ns": {"1 THz": {"by_the_defects": 0.035, "by_their_mass_alone": 0.016, "by_their_bonds_alone": 0.018, "in_the_pure_crystal": 2.7}, "1.5 THz": {"by_the_defects": 0.22, "by_their_mass_alone": 0.085, "by_their_bonds_alone": 0.12, "in_the_pure_crystal": 5.5}, "2 THz": {"by_the_defects": 0.87, "by_their_mass_alone": 0.28, "by_their_bonds_alone": 0.55, "in_the_pure_crystal": 6.8}, "3 THz": {"by_the_defects": 7.2, "by_their_mass_alone": 1.8, "by_their_bonds_alone": 5.3, "in_the_pure_crystal": 24}, "4 THz": {"by_the_defects": 36, "by_their_mass_alone": 8.5, "by_their_bonds_alone": 29, "in_the_pure_crystal": 42}, "6 THz": {"by_the_defects": 130, "by_their_mass_alone": 25, "by_their_bonds_alone": 120, "in_the_pure_crystal": 55}}}, "lowest_resonance": {"frequency_THz": 6.6}, "the_guest's_neighbours": [{"to": "4 Al", "distance_Å": 2.01, "stretching_constant_eV_per_Å2": 7.2}], "P's_neighbours_in_the_pure_crystal": [{"to": "4 Al", "distance_Å": 2.37, "stretching_constant_eV_per_Å2": 6.5}], "principal_stiffnesses_against_moving_that_atom_alone_eV_per_Å2": {"C": [16.2, 16.2, 16.2], "P in the pure crystal": [12.7, 12.7, 12.7]}}, "PBEsol": {"mean_conductivity_at_300_K_without_free_carriers_W_per_m_K": {"pure": 84.3, "1e17 per cm³": 84.2, "1e18 per cm³": 83.8, "1e19 per cm³": 80.3, "1e20 per cm³": 61.9, "1e21 per cm³": 31.5}, "defects_per_cm3_that_lower_it_by": {"a tenth": 2.4e+19, "half": 4.2e+20}, "with_1e20_defects_per_cm3": {"fall_at_300_K_percent": 27, "added_thermal_resistivity_at_300_K_m_K_per_kW": 4.3, "conductivity_at_300_K_with_part_of_the_scattering_W_per_m_K": {"the change of mass alone": 75.8, "the change of the bonds alone": 65.9}, "other_conductivities_W_per_m_K": {"at 200 K": {"pure": 153, "with_defects": 98.7}, "at 400 K": {"pure": 57.6, "with_defects": 45.4}, "at 600 K": {"pure": 34.6, "with_defects": 29.6}, "with boundaries that limit free paths to 20 nm, at 300 K": {"pure": 12.0, "with_defects": 9.59}, "with boundaries that limit free paths to 100 nm, at 300 K": {"pure": 28.6, "with_defects": 20.2}, "with boundaries that limit free paths to 1000 nm, at 300 K": {"pure": 57.2, "with_defects": 39.5}}, "below_which_half_of_the_heat_is_carried_by_relaxation_times_at_300_K": {"frequency_THz": {"pure": 2.6}, "free_path_nm": {"pure": 310}}, "mean_scattering_rates_of_phonons_at_300_K_per_ns": {"1 THz": {"by_the_defects": 0.049, "by_their_mass_alone": 0.02, "by_their_bonds_alone": 0.027, "in_the_pure_crystal": 3.0}, "1.5 THz": {"by_the_defects": 0.32, "by_their_mass_alone": 0.11, "by_their_bonds_alone": 0.19, "in_the_pure_crystal": 6.0}, "2 THz": {"by_the_defects": 1.4, "by_their_mass_alone": 0.37, "by_their_bonds_alone": 0.89, "in_the_pure_crystal": 7.8}, "3 THz": {"by_the_defects": 14, "by_their_mass_alone": 3.0, "by_their_bonds_alone": 11, "in_the_pure_crystal": 37}, "4 THz": {"by_the_defects": 63, "by_their_mass_alone": 13, "by_their_bonds_alone": 57, "in_the_pure_crystal": 71}, "6 THz": {"by_the_defects": 180, "by_their_mass_alone": 34, "by_their_bonds_alone": 160, "in_the_pure_crystal": 87}}}, "lowest_resonance": {"frequency_THz": 6.1}, "the_guest's_neighbours": [{"to": "4 Al", "distance_Å": 2.01, "stretching_constant_eV_per_Å2": 7.3}], "P's_neighbours_in_the_pure_crystal": [{"to": "4 Al", "distance_Å": 2.37, "stretching_constant_eV_per_Å2": 6.3}], "principal_stiffnesses_against_moving_that_atom_alone_eV_per_Å2": {"C": [15.5, 15.5, 15.5], "P in the pure crystal": [11.8, 11.8, 11.8]}}}, "agreement": "At 300 K, 1e20 of these defects per cm³ lower the mean conductivity by 32% in r²SCAN, 31% in HSE06 and 27% in PBEsol. So the methods agree closely on the added resistivity, whose largest value is 1.02 times the smallest. Beside that of the P that it replaces, the guest's mean stiffness is 28% higher in r²SCAN, 28% higher in HSE06 and 32% higher in PBEsol. In every method the change of the bonds alone scatters more than that of mass. The lowest resonance is at 6.6 THz in r²SCAN, 6.6 THz in HSE06 and 6.1 THz in PBEsol.", "structure": {"host": {"cell_in_Å": {"r²SCAN": {"a": 5.473}, "HSE06": {"a": 5.47}, "PBEsol": {"a": 5.471}}, "sites_in_r²SCAN": [["Al", "4a", 0.0, 0.0, 0.0], ["P", "4c", 0.25, 0.25, 0.25]], "starting_structure": "a measured one from the Crystallography Open Database"}, "the_guest's_place_in_r²SCAN_as_fractions_of_the_cell": [0.25, 0.25, 0.25], "nearby_atoms_in_r²SCAN_in_Å_from_the_guest_with_x_along_a_and_y_in_the_plane_of_a_and_b": [["C", 0.0, 0.0, 0.0], ["Al", -1.16, -1.16, -1.16], ["Al", 1.16, 1.16, -1.16], ["Al", 1.16, -1.16, 1.16], ["Al", -1.16, 1.16, 1.16], ["P", 2.67, 2.67, -0.02], ["P", -2.67, -2.67, -0.02], ["P", -2.67, -0.02, -2.68], ["P", 0.02, 2.67, -2.67], ["P", 2.68, -0.02, 2.67], ["P", 0.02, -2.67, 2.67], ["P", 2.68, -2.67, 0.02], ["P", -0.02, -2.67, -2.68], ["P", 2.67, 0.02, -2.67], ["P", -2.67, 2.68, 0.02], ["P", -2.67, 0.02, 2.67], ["P", -0.02, 2.68, 2.67]]}, "notes": {"on all the methods": ["These values are for this defect alone, spread at random, with no clusters or precipitates. The higher concentrations may be far more than the crystal can dissolve.", "A charged defect comes with free carriers or with other defects that balance its charge, and their own scattering is left out, as is any heat that carriers conduct. For a shallow dopant, the free carriers can scatter more than the dopant does.", "The charge's pull on the ions is included only within the supercell. In 16 tests in r²SCAN, carrying it on to 11 Å by Coulomb's law typically raised the added resistivity by about 10% (from −4 to +21%), so it's probably a little low here, unless other charges screen that pull. The rates at the lowest frequencies typically rose by half, and at most nearly threefold, while some others fell. In 56 more tests it moved the lowest resonance by over 10% in about a tenth, and at most by a factor of two.", "Spin–orbit coupling is left out.", "In r²SCAN, the added resistivity at 1e20 per cm³ changes by 0.12% without the finest mesh of wavevectors, by relaxation times.", "The pure crystal's own force constants and scattering rates were calculated once beforehand, in 86 core-hours, which the runs below leave out.", "VASP prints its BRMIX warning once in a charged cell's first, rough run, since that starts from neutral atoms' density. That one is harmless."]}, "run_times": ["r²SCAN relaxation in VASP, 2 runs (64 to 216 atoms): 456 to 606 s each on 32 vCPUs (Intel Xeon).", "r²SCAN relaxation in VASP (64 atoms): 54 s on 16 vCPUs (AMD EPYC).", "r²SCAN force constants in VASP (64 atoms): 479 s on 16 vCPUs (AMD EPYC).", "the change in the force constants, and the supercell's stability, 4 runs: 1 to 2 s each on 4 vCPUs (AMD EPYC, Intel Xeon).", "r²SCAN force constants in VASP, 3 runs (216 atoms): 1,215 to 1,958 s each on 32 vCPUs (AMD EPYC, Intel Xeon).", "the T-matrix, and the Boltzmann equation in phono3py, 3 runs: 308 to 454 s each on 16 vCPUs (AMD EPYC, Intel Xeon).", "the scattering's phase shifts, for any resonances, 3 runs: 81 to 93 s each on 16 vCPUs (AMD EPYC).", "HSE06 relaxation in VASP (64 atoms): 165 s on 16 vCPUs (AMD EPYC).", "HSE06 force constants in VASP (64 atoms): 1,318 s on 16 vCPUs (AMD EPYC).", "PBEsol relaxation in VASP (64 atoms): 41 s on 16 vCPUs (AMD EPYC).", "PBEsol force constants in VASP (64 atoms): 257 s on 16 vCPUs (AMD EPYC)."]}